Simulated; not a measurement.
{"formula": "CuV2Se4", "space_group": "Fd-3m", "property": "orbital make-up of the electronic states", "method": {"name": "r²SCAN, with Löwdin's projections of the states", "program": "our DFT code", "known_error": "In our tests on 61 crystals, our DFT code and VASP agreed within 0.05 eV on a centre and 1 point on a share nine times in ten, but another choice of orbitals often changes a share by 10 to 60% of itself, and typically moves a centre by 0.1 eV, or by 0.3 for an early metal's d and 0.7 for a metal's p."}, "notes": ["Our DFT code projects the states on free atoms' orbitals, made orthogonal by Löwdin's method, and our own script averages over energy, so counts and shares are approximate.", "A shell's centre is the mean energy of the middle 80% of its filled states, over all its element's atoms, and its marks are the means around their 10% and 90% points. Its count includes its share of the bonds, so a formally empty shell has one too.", "Energies are from the Fermi level, and states are counted down to −12 eV, or −17 for V 3d and Se 4p. A shell may have gaps between its marks, so its centre is a mean and needn't be a level. Weight in a distant band can pull a mark far out, and the centre too.", "Densities of states are of both spins, and are converged to about 5%, except beside narrow peaks and in dips. Those at the Fermi level are averaged over about 0.1 eV, so beside a steep edge they take in its tail.", "The rest of the states lies in shells that aren't named, such as most elements' outer s, or in no orbital, as between the atoms. Most metals' empty p shells aren't projected on, so their neighbours' counts and shares take in part of that weight.", "These states are calculated without spin–orbit coupling, which would split Se 4p.", "The remaining notes are on the crystal's structure and ground state.", "Without a U, r²SCAN can turn an insulating sulfide or selenide with moments into a metal, as r²SCAN did GaV₄S₈ in our tests, though most such metals had no gap in HSE06 either.", "r²SCAN can give a metal moments that are too large, or that the real one lacks, and can choose the wrong order."], "caution": "The crystal's structure or ground state is in some doubt; see the notes after the results.", "values": {"filled_shells": {"Cu 3d": {"electrons_per_atom": 9.6, "centre_eV": -2.36, "lower_mark_eV": -3.8, "upper_mark_eV": -1.1}, "V 3d": {"electrons_per_atom": 3.7, "centre_eV": -1.74, "lower_mark_eV": -4.8, "upper_mark_eV": -0.2}, "Se 4p": {"electrons_per_atom": 4.6, "centre_eV": -3.19, "lower_mark_eV": -5.1, "upper_mark_eV": -1.1}}, "states_at_the_fermi_level_per_eV_per_atom": 0.61, "mean_states_per_eV_per_atom_in_ranges_from_the_fermi_level": {"−1.5 to 0 eV": 0.87, "−0.3 to 0 eV": 0.91, "0 to 0.3 eV": 0.45, "0 to 1.5 eV": 0.32}, "shares_at_the_fermi_level_percent": {"V 3d": 67, "Se 4p": 25, "Cu 3d": 6, "the rest": 3}, "states_at_the_fermi_level_per_eV_per_atom_of_its_element": {"Cu 3d": 0.25, "V 3d": 1.42, "Se 4p": 0.26}}, "structure": {"origin_choice": 2, "cell": {"a": 10.407}, "sites": [["Cu", "8a", 0.125, 0.125, 0.125], ["V", "16d", 0.5, 0.5, 0.5], ["Se", "32e", 0.2558, 0.2558, 0.2558]], "relaxed_in": "r²SCAN", "starting_structure": "a calculated one from the Alexandria database"}, "ground_state": {"method": "r²SCAN", "program": "our DFT code", "energy_above_hull_meV_per_atom": 52, "magnetic_order": "ferromagnetic"}, "notes_on_the_results": {"notes": ["Within 1.5 eV of the Fermi level the density of states, per eV and atom and averaged over about 0.1 eV, is highest (1.36) at −1.25 eV. Within 1.5 eV of the Fermi level it is lowest (0.041) at +1.05 eV.", "The remaining notes are on the crystal's structure and ground state.", "A distortion to a lower symmetry strains the crystal by up to 2.1% and shifts atoms by up to 0.05 Å, which is averaged out in the structure that is given."]}, "run_times": {"this_property": ["Our DFT code, r²SCAN single point with density of states (14 atoms, 7×7×7 k-mesh, 13×13×13 k-mesh for the density of states, spin-polarised): 2.1 min on 16 vCPUs (Intel Xeon)."]}}